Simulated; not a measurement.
{"material": "amorphous Si₃₁Al₂₃Sr₂₃Zr₂₃ oxynitride with 44% N", "nominal_atomic_percent": {"Al": 9.76, "N": 25.33, "O": 32.24, "Si": 13.15, "Sr": 9.76, "Zr": 9.76}, "how_its_cells_were_made": "The learned potential PET-MAD-S 1.6 cooled 6 melts of about 100 atoms (starting temperature 3800 to 4500 K) at 84 to 99 K/ps, with its pressure corrected to DFT's, to 45% of their starting temperature, and then to 300 K in a few ps. VASP, in r²SCAN+rVV10 without spin, then relaxed each glass's atoms and volume at 0 K. Springs kept the hot anions from pairing. So fast a quench leaves more disorder than a real glass has, and the composition may really crystallise or unmix.", "cell": "Number 6 of 6. One cell's values scatter about the glass's.", "atoms_in_the_cell": {"Al": 10, "N": 26, "O": 32, "Si": 13, "Sr": 10, "Zr": 10}, "structure": {"method": "A learned potential's quench, last relaxed in r²SCAN+rVV10 by our DFT code.", "cubic_cell_side_angstrom": 11.103, "positions_angstrom": {"Al": [[10.55, 8.13, 6.77], [8.22, 4.88, 4.52], [0.13, 0.53, 3.98], [7.02, 10.54, 5.24], [10.32, 9.79, 1.91], [0.14, 0.02, 7.56], [10.98, 3.44, 3.06], [1.12, 2.7, 5.91], [9.31, 9.67, 4.74], [3.78, 2.31, 7.15]], "N": [[5.38, 10.91, 4.39], [6.26, 9.11, 0.86], [7.6, 8.87, 4.44], [9.69, 10.81, 3.33], [1.92, 10.43, 7.36], [8.35, 6.24, 3.33], [1.8, 10.6, 4.28], [8.7, 10.79, 6.12], [0.23, 0.95, 5.87], [3.85, 8.52, 8.47], [0.77, 4.44, 1.85], [4.9, 1.17, 8.04], [0.63, 3.74, 7.38], [3.56, 9.94, 1.77], [0.4, 3.41, 10.31], [9.14, 3.54, 3.43], [11.07, 10.61, 0.43], [7.07, 3.77, 0.85], [10.88, 8.67, 5.06], [6.58, 1.26, 1.97], [3.15, 10.77, 9.86], [6.49, 9.31, 6.82], [0.08, 1.7, 2.58], [2.73, 1.7, 5.85], [8.65, 7.7, 6.77], [10.74, 6.51, 7.73]], "O": [[4.5, 3.73, 6.3], [1.59, 8.72, 9.83], [9.15, 1.75, 0.61], [4.31, 4.86, 3.85], [1.26, 5.88, 5.69], [3.88, 9.09, 5.76], [5.0, 2.42, 3.92], [0.13, 1.38, 8.72], [9.02, 8.72, 1.48], [8.22, 5.67, 8.66], [4.71, 5.7, 9.63], [5.02, 8.01, 2.85], [8.92, 4.98, 6.18], [8.38, 8.83, 9.65], [0.91, 3.53, 4.44], [4.44, 2.77, 0.88], [2.32, 7.94, 4.04], [5.97, 1.68, 10.39], [2.64, 2.57, 8.75], [3.98, 7.6, 0.36], [0.61, 8.86, 2.48], [1.42, 6.0, 10.73], [7.42, 0.24, 8.86], [6.72, 4.06, 5.02], [2.33, 5.87, 7.99], [2.2, 1.23, 0.55], [7.25, 2.75, 8.19], [10.47, 9.55, 7.9], [7.05, 6.48, 1.02], [9.96, 5.42, 0.2], [7.44, 1.25, 4.37], [6.17, 6.73, 5.97]], "Si": [[0.94, 5.48, 7.2], [4.7, 8.74, 1.31], [0.47, 4.82, 0.25], [9.09, 6.12, 7.36], [7.17, 7.97, 5.87], [1.9, 0.23, 5.87], [1.11, 9.01, 4.06], [0.94, 2.85, 8.81], [5.99, 1.15, 3.57], [5.14, 3.83, 4.75], [2.53, 9.59, 8.78], [6.4, 1.49, 8.74], [6.07, 2.45, 0.85]], "Sr": [[0.33, 6.31, 3.62], [7.87, 10.66, 0.09], [8.8, 2.23, 6.18], [4.85, 5.39, 1.37], [10.43, 7.75, 10.22], [6.12, 4.93, 7.67], [8.84, 3.59, 9.89], [2.74, 2.61, 2.81], [6.42, 7.53, 10.02], [3.58, 6.62, 5.68]], "Zr": [[8.72, 1.65, 2.63], [2.03, 10.16, 0.42], [8.4, 5.13, 1.61], [8.3, 9.76, 7.89], [4.67, 9.99, 7.26], [3.93, 9.56, 3.8], [0.1, 1.55, 0.53], [3.7, 1.51, 10.23], [3.08, 6.78, 9.64], [7.34, 8.04, 2.4]]}}, "density": {"method": "The volume that VASP's r²SCAN+rVV10 gave after the learned potential's quench.", "known_error": "It was 4% from the measured density (root mean square) in 45 oxide glasses and dense films.", "g_per_cm3": 4.0}, "thermal_conductivity": {"method": "Calculated by the harmonic theory of Allen and Feldman, in r²SCAN+rVV10 without spin, by our plane-wave PAW DFT code. That relaxed the cell's atoms again at its volume, to 0.003 eV/Å, and found its force constants by perturbation theory, at 500 eV and Γ. They were interpolated to 4×4×4 wavevectors, with the long-ranged forces of the Born charges. A mode's diffusivity sums its couplings to the others by the heat flux, and we gave that sum's delta function a Gaussian's standard deviation of 1.3 meV, which is four spacings of the lower half of the modes. The modes have Bose–Einstein statistics, and the structure is frozen at every temperature. Anharmonicity, the long free paths of sound waves, any electrons' heat and a film's interfaces are left out.", "known_error": "It usually reads low, and it failed its check on films. For about 55 bulk oxide glasses at room temperature, it gave a median 0.8 of the measured value, and 0.65 to 1.1 for eight in ten. About a quarter of those were measured as diffusivities, which we multiplied by our own heat capacities. For 19 oxide and nitride films the median was 0.8 too, but that range was 0.5 to 1.6, and it predicted the changes between one laboratory's films no better than assuming none. In–Zn and In–Ga–Zn oxides read 0.45 to 0.75, and no oxide of Hf or Zr could be checked. Other temperatures are nearly unchecked, and the cold values can be much lower still, as Si₃N₄'s was at 100 K.", "at_300_k_w_per_m_k": 0.745, "along_x_y_and_z_at_300_k_w_per_m_k": [0.724, 0.735, 0.777], "by_temperature_w_per_m_k": {"100 K": 0.376, "150 K": 0.517, "200 K": 0.618, "250 K": 0.691, "300 K": 0.745, "400 K": 0.817, "500 K": 0.859, "600 K": 0.885}}, "dielectric_response": {"method": "Perturbation theory in r²SCAN+rVV10 by our DFT code, on a shifted 2×2×2 mesh, with the ions' part from the harmonic modes at Γ. One soft mode can dominate that part in a cell.", "known_error": "These weren't themselves checked against measurements. In 356 oxide cells both constants were a median 2% above those of a method in VASP, whose static constant erred by about 25% against measured oxides. That one was 1.6 to 1.8 times too high for five of nine films with much La or Zr, and only 0.4 to 0.6 of the four highest measured constants, those of Nb₂O₅, SrTa₂O₆, LaLuO₃ and a bismuth borate.", "electronic_dielectric_constant": 3.95, "static_dielectric_constant": 12.9, "mean_born_charges_e": {"Al": 2.56, "N": -2.57, "O": -2.19, "Si": 3.14, "Sr": 2.57, "Zr": 4.47}}, "run_times": ["r²SCAN+rVV10 relaxation, perturbation theory with a field and Allen–Feldman sums in our DFT code (101 atoms): 448 s on 16 vCPUs (AMD EPYC)."]}